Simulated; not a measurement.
{"series": "Binding of C₂H₃N₃, to give Cr(III) with n × 1,2,4-triazole, at a net charge of +3", "what_changes": "the number of ligands, n", "about": "These values are gathered from the members' own records, and the series may have further members that aren't given here. A pair of members is compared in the methods that have both. The methods disagree on it if two put it in opposite orders, each by more than any stated margin, and it's otherwise too close to tell if one is within that margin. Signs are counted likewise. A percentage is null where the mean size is within the margin. Agreement between methods doesn't show that they're right.", "quantities": [{"quantity": "log₁₀ K of binding, with 12 outer waters", "methods_and_checks": ["Single points in def2-TZVPD and SMD water, with any CCSD(T) in a local approximation (DLPNO) and near its basis limit, on B3LYP-D4's structures and vibrations of the lowest forms that a learned potential proposed, at 25 °C. Any CCSD(T) has ωB97M-V's outer waters. All methods share their arrangements, which scatter by about 6 kJ/mol a solute, so small differences between members may be chance. Against 553 binding constants that were measured, or follow from measured constants, ωB97M-V's values with 12 outer waters were 2.5 powers of ten off on average (50% of their mean size), with a mean error of +1.8. The other methods' average misses were: PBE0-D3(BJ) 3.3, r²SCAN-D4 2.9, CCSD(T) 2.5 (on 131). Between like-charged cases that differ only in the ion or the ligand, the 2741 changes were off by 67% of their measured mean size, and 92% of the 1754 of a power of ten or more had the right sign. Within one oxidation state, the 2708 changes were off by 67% of their measured mean size, and 92% of the 1736 of a power of ten or more had the right sign. The check of ωB97M-V, whose marks were 2 powers of ten, 50% and 85%, was missed."], "members": [{"member": "n = 1", "note": "[Cr(H₂O)₆]³⁺ + C₂H₃N₃ ⇌ [Cr(C₂H₃N₃)(H₂O)₅]³⁺ + H₂O.", "ωB97M-V": 3.9, "PBE0-D3(BJ)": 3.7, "r²SCAN-D4": 3.7}, {"member": "n = 2", "note": "[Cr(C₂H₃N₃)(H₂O)₅]³⁺ + C₂H₃N₃ ⇌ [Cr(C₂H₃N₃)₂(H₂O)₄]³⁺ + H₂O.", "ωB97M-V": 1.8, "PBE0-D3(BJ)": 1.7, "r²SCAN-D4": 1.5}], "agreement": {"margin": 0.5, "all methods": {"on_each_member's_sign": {"agree": 2, "disagree": 0}, "on_each_pair's_order": {"agree": 1, "disagree": 0}}, "PBE0-D3(BJ) against ωB97M-V": {"on_each_member's_sign": {"agree": 2, "disagree": 0}, "on_each_pair's_order": {"agree": 1, "disagree": 0}, "mean_difference": -0.15, "mean_absolute_difference_as_percent_of_the_mean_size": 5.3, "mean_absolute_difference_in_changes_between_members_as_percent_of_their_mean_size": 4.8}, "r²SCAN-D4 against ωB97M-V": {"on_each_member's_sign": {"agree": 2, "disagree": 0}, "on_each_pair's_order": {"agree": 1, "disagree": 0}, "mean_difference": -0.25, "mean_absolute_difference_as_percent_of_the_mean_size": 8.8, "mean_absolute_difference_in_changes_between_members_as_percent_of_their_mean_size": 4.8}}}, {"quantity": "log₁₀ K of binding, with no outer waters", "methods_and_checks": ["Single points in def2-TZVPD and SMD water, with any CCSD(T) in a local approximation (DLPNO) and near its basis limit, on B3LYP-D4's structures and vibrations of the lowest forms that a learned potential proposed, at 25 °C. Each species' form was chosen by ωB97M-V, allowing for outer waters, and so needn't be its lowest without them, or in another method. Against 553 binding constants that were measured, or follow from measured constants, ωB97M-V's values with no outer waters were 9.3 powers of ten off on average (185% of their mean size), with a mean error of +9.3. The other methods' average misses were: PBE0-D3(BJ) 10.0, r²SCAN-D4 10.1, LC-ωPBE-D3(BJ) 10.4, CCSD(T) 9.1 (on 188). Between like-charged cases that differ only in the ion or the ligand, the 2741 changes were off by 121% of their measured mean size, and 93% of the 1754 of a power of ten or more had the right sign. Within one oxidation state, the 2708 changes were off by 120% of their measured mean size, and 93% of the 1736 of a power of ten or more had the right sign. The check of ωB97M-V, whose marks were 2 powers of ten, 50% and 85%, was missed."], "members": [{"member": "n = 1", "note": "[Cr(H₂O)₆]³⁺ + C₂H₃N₃ ⇌ [Cr(C₂H₃N₃)(H₂O)₅]³⁺ + H₂O.", "ωB97M-V": 3.1, "PBE0-D3(BJ)": 3.9, "r²SCAN-D4": 2.9, "LC-ωPBE-D3(BJ)": 4.6}, {"member": "n = 2", "note": "[Cr(C₂H₃N₃)(H₂O)₅]³⁺ + C₂H₃N₃ ⇌ [Cr(C₂H₃N₃)₂(H₂O)₄]³⁺ + H₂O.", "ωB97M-V": 3.2, "PBE0-D3(BJ)": 4.4, "r²SCAN-D4": 4.0, "LC-ωPBE-D3(BJ)": 4.7}], "agreement": {"margin": 0.5, "all methods": {"on_each_member's_sign": {"agree": 2, "disagree": 0}, "on_each_pair's_order": {"agree": 0, "disagree": 0, "too_close_to_tell": 1}}, "PBE0-D3(BJ) against ωB97M-V": {"on_each_member's_sign": {"agree": 2, "disagree": 0}, "on_each_pair's_order": {"agree": 0, "disagree": 0, "too_close_to_tell": 1}, "mean_difference": 1.0, "mean_absolute_difference_as_percent_of_the_mean_size": 31.7, "mean_absolute_difference_in_changes_between_members_as_percent_of_their_mean_size": null}, "r²SCAN-D4 against ωB97M-V": {"on_each_member's_sign": {"agree": 2, "disagree": 0}, "on_each_pair's_order": {"agree": 0, "disagree": 0, "too_close_to_tell": 1}, "mean_difference": 0.3, "mean_absolute_difference_as_percent_of_the_mean_size": 15.9, "mean_absolute_difference_in_changes_between_members_as_percent_of_their_mean_size": null}, "LC-ωPBE-D3(BJ) against ωB97M-V": {"on_each_member's_sign": {"agree": 2, "disagree": 0}, "on_each_pair's_order": {"agree": 0, "disagree": 0, "too_close_to_tell": 1}, "mean_difference": 1.5, "mean_absolute_difference_as_percent_of_the_mean_size": 47.6, "mean_absolute_difference_in_changes_between_members_as_percent_of_their_mean_size": null}}}, {"quantity": "the product's shortest bond from the centre to that ligand, in Å", "methods_and_checks": ["B3LYP-D4 in C-PCM water, with no outer waters. Each species' form was chosen by ωB97M-V, allowing for outer waters, and so needn't be its lowest without them, or in another method."], "members": [{"member": "n = 1", "note": "In [Cr(C₂H₃N₃)(H₂O)₅]³⁺.", "B3LYP-D4": 2.023}, {"member": "n = 2", "note": "In [Cr(C₂H₃N₃)₂(H₂O)₄]³⁺.", "B3LYP-D4": 2.022}]}]}